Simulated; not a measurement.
{"formula": "La6SbAs2Te3", "space_group": "C2/m", "property": "Mössbauer parameters", "of": {"nucleus": "121Sb"}, "method": {"name": "r²SCAN+rVV10", "program": "dft", "known_error": "In our tests its isomer shifts missed 16 measured ones by 0.5 mm/s on average, and its quadrupole couplings missed 83 measured ones of various elements, three of them Sb's, by 10% in the median."}, "notes": ["The parameters are for atoms at rest. Velocities are for the γ ray of 37.13 keV. The coupling is eQVzz, for the ground level's tabulated quadrupole moment Q of −543 mb (Stone, IAEA, INDC(NDS)-0833, 2021).", "The isomer shift is against InSb, from the density at the nucleus by a straight line that is fitted to the measured shifts of 16 sites. In our tests that line put InSb itself at +0.47 mm/s, and not at zero. How well it ranks similar crystals hasn't been tested.", "Spin–orbit coupling is left out, which can move the gradients at and beside Sb and Te. In our tests it moved some heavy elements' by next to nothing, and Bi's in Bi₂Se₃ by over half."], "caution": "Some of these results are doubtful; see the notes after them.", "values": {"sites": {"Sb": {"isomer_shift_mm_per_s": 1.17, "quadrupole_coupling_mm_per_s": -0.89, "Vzz_1e21_V_per_m2": 2.03, "asymmetry": 0.25, "Vzz_axis": "at 66° to its shortest bond (to La)"}}}, "structure": {"cell": {"a": 19.739, "b": 4.484, "c": 9.078, "beta": 104.12}, "sites": [["La", "4i", 0.1672, 0, 0.1048], ["La", "4i", 0.1731, 0, 0.5694], ["La", "4i", 0.4912, 0, 0.7489], ["Sb", "2a", 0, 0, 0], ["As", "4i", 0.332, 0, 0.665], ["Te", "2c", 0, 0, 0.5], ["Te", "4i", 0.3362, 0, 0.1666]], "relaxed_in": "r²SCAN+rVV10", "starting_structure": "a calculated one from the Alexandria database"}, "ground_state": {"method": "r²SCAN+rVV10", "program": "dft", "energy_above_hull_meV_per_atom": 8, "magnetic_order": "none"}, "notes_on_the_results": {"notes": ["At Sb, a coarser mesh of k-points changes the quadrupole coupling by 0.05 mm/s.", "By Löwdin's projections, Sb's valence shell holds 1.51 s and 3.88 p electrons, of which the p orbital along the axis of Vzz holds 1.30 electrons, and the two across it 1.29 each on average. These counts move charge from anions to cations, so they compare only between sites with like neighbours, and to about 0.03 electron. In our tests an imbalance of under 0.2 electron followed the gradient poorly. In a few test crystals an s electron was worth about −19 mm/s of shift, and a p electron +1."]}, "run_times": {"this_property": ["r²SCAN+rVV10 single point with electric field gradients, 2 runs (12 atoms): 20 s (525 k-points) and 21 s (270 k-points) on 16 vCPUs.", "r²SCAN+rVV10 single point (12 atoms, 270 k-points): 20 s on 16 vCPUs (AMD EPYC).", "Together these used 16 vCPU-minutes."]}}